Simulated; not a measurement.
{"formula": "TiNbSi", "space_group": "Pnma", "property": "optical response and colour of a metal", "method": {"name": "r²SCAN", "program": "dft", "known_error": "In our tests on 21 metals, its reflectance near 633 nm missed the measured one by 4 percentage points in the median, but by 19 to 28 in copper, TiN and AuAl₂, and in an earlier test by 38 in VN."}, "notes": ["The spectrum is that of independent particles, without local fields or spin–orbit coupling. The free electrons' damping isn't calculated, but taken as 0.1 eV. The transitions between bands are smeared by 0.1 eV, and their lifetimes, which would smooth peaks and dips, are left out.", "A reflectance is a flat surface's at normal incidence, and the colour is that of its mirror reflection in daylight. They and ε are means over polarisations. The film is free-standing and has that mean ε, and the sunlight is AM1.5G. The sphere is far smaller than the wavelength, and a value for a range is a mean over photon energy.", "The lowest plasmon is taken as the first energy at which ε₁ rises through zero with an ε₂ under 2, or under 5 if that zero is sharp. The strongest peak of energy loss can lie far higher. Over 8 eV ε₁ often grazes zero, so the plasmon can be many eV wide, and another zero could have counted. Its energy hasn't been tested against measurement."], "values": {"unscreened_plasma_energy_of_free_electrons_eV": 3.03, "least_unscreened_plasma_energy_over_polarisations_eV": 2.48, "polarisation_of_plasmon_and_onset": "along b", "lowest_plasmon_eV": 19.22, "interband_onset_eV": null, "reflectance_percent": {"450 nm": 50, "550 nm": 53, "633 nm": 55, "650 nm": 55}, "permittivity_at_633_nm": {"ε1": 2.1, "ε2": 24}, "interband_ε2": {"0.5 eV": 66, "0.75 eV": 55, "1 eV": 36, "1.25 eV": 32, "1.5 eV": 29, "2 eV": 23, "3 eV": 17, "5 eV": 9.1}, "colour_CIELAB": {"L*": 78, "a*": 0, "b*": 3, "C*": 3}, "sunlight_absorbed_by_an_opaque_piece_percent": 43, "daylight_through_a_10_nm_film_percent": 21, "width_of_hyperbolic_range_eV": 0.0, "absorption_of_a_small_sphere_in_water_um2_per_um3": {"400 to 700 nm": 13, "700 to 1350 nm": 4.5}, "mean_interband_ε2_from_800_to_2500_nm": 42}, "structure": {"cell": {"a": 6.74, "b": 3.476, "c": 8.347}, "sites": [["Ti", "4c", 0.0495, 0.25, 0.1694], ["Nb", "4c", 0.1346, 0.25, 0.5636], ["Si", "4c", 0.2413, 0.25, 0.8617]], "relaxed_in": "r²SCAN", "starting_structure": "a calculated one from the Alexandria database"}, "ground_state": {"method": "r²SCAN", "program": "dft", "energy_above_hull_meV_per_atom": 78, "magnetic_order": "none"}, "notes_on_the_results": {"notes": ["The free electrons' plasma energy is 3.03 eV (2.8 along a, 3.7 along b and 2.5 along c). The plasmon is given for light polarised along b, where the crystal conducts best. That polarisation's ε₁ first rises through zero at 0.87 eV, but with an ε₂ of 31 that is too damped to count as a plasmon. The lowest zero that is sharp, or has little loss, is the plasmon at 19.22 eV.", "For light polarised along b, the ε₂ of the transitions between bands is already over 1 at 0.3 eV, the lowest energy that is looked at, so no onset is given. A clear window, in which it stays under 1 just above the plasmon, is looked for only where the plasmon lies under 5 eV.", "The absorption of a small sphere of it in water has no strong, clear peak between 0.5 and 5 eV, but rises to 51 μm² per μm³ by 5 eV. The sphere's plasmon needs ε₁ near −3.5 and a small ε₂.", "From 4.75 eV to 5.77 eV, ε₁ is negative for one polarisation and positive for another, and that is the widest of several such stretches. But to count as hyperbolic it has to be larger in size than ε₂ in both, and no such range is 0.05 eV wide. Within that stretch it comes nearest at 5.04 eV, where ε is −2.2 + 10i along a, −0.35 + 8.2i along b and 1.5 + 8.9i along c.", "The remaining notes are on the crystal's structure and ground state.", "The crystal lies 78 meV per atom above another structure of this formula, one from OQMD in space group P-62m."]}, "run_times": {"this_property": ["r²SCAN single point with independent-particle optics (12 atoms, 320 k-points, 160-point k-mesh for the optics, 159 bands, k·p interpolation between the k-points): 93 s on 4 vCPUs (AMD EPYC)."]}}